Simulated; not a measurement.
{"formula": "BaZnTi2O6", "space_group": "C2/c", "property": "electronic permittivity and Born charges", "method": {"name": "HSE06 perturbation theory, with the ions held, on the structure from r²SCAN", "program": "dft", "known_error": "In our tests of HSE06 on 19 crystals without moments, the electronic permittivity was typically 2% from the measured one, and at worst 35% too low."}, "notes": ["The indices and the reflectance, at normal incidence, hold well below the gap and above the vibrations, and the polarisability is by Clausius and Mossotti's relation. A single permittivity is a mean over directions, and the single index and the reflectance follow from the mean electronic permittivity. The principal indices are listed lowest first, and the birefringence is their spread.", "Tensors have x along a and y in the plane of a and b, and a Born tensor is that of the atom at its site's listed position, with a row for each direction of the field. An element's sites are numbered in the structure's order.", "The structure's stability wasn't tested in HSE06.", "The remaining notes are on the crystal's structure and ground state.", "In a wide-gap oxide of Ti, V, Nb, Ta, Mo or W, the gap in r²SCAN is typically 0 to 15% below the measured edge of absorption, by our tests."], "structure": {"cell": {"a": 9.165, "b": 11.567, "c": 6.374, "beta": 114.13}, "sites": [["Ba", "4e", 0, 0.1096, 0.25], ["Zn", "4e", 0, 0.7934, 0.25], ["Ti", "8f", 0.1414, 0.4229, 0.1614], ["O", "8f", 0.0849, 0.2821, 0.0435], ["O", "8f", 0.12, 0.4609, 0.4462], ["O", "8f", 0.1427, 0.0881, 0.7056]], "relaxed_in": "r²SCAN", "starting_structure": "a calculated one from the Alexandria database"}, "values": {"electronic_permittivity": 3.53, "refractive_index": 1.88, "principal_refractive_indices": [1.842, 1.874, 1.917], "birefringence": 0.075, "reflectance_below_the_gap": 0.093, "electronic_polarisability_Å3_per_formula_unit": 16.8, "electronic_permittivity_tensor": [[3.47, 0, 0.13], [0, 3.51, 0], [0.13, 0, 3.6]], "born_charges_e": [{"site": "Ba", "mean": 2.85, "tensor": [[2.41, 0, 0.09], [0, 3.17, 0], [0.04, 0, 2.98]]}, {"site": "Zn", "mean": 2.31, "tensor": [[2.24, 0, -0.01], [0, 2.46, 0], [0.18, 0, 2.23]]}, {"site": "Ti", "mean": 4.31, "tensor": [[4.54, 0.07, 0.39], [-0.49, 3.93, 0.26], [0.31, -0.13, 4.47]]}, {"site": "O1", "mean": -2.08, "tensor": [[-1.2, -0.64, -0.13], [-0.39, -3.26, -0.88], [-0.07, -0.95, -1.78]]}, {"site": "O2", "mean": -2.39, "tensor": [[-2.2, 0.29, 0.58], [0.45, -1.78, -1.4], [0.69, -1.49, -3.17]]}, {"site": "O3", "mean": -2.43, "tensor": [[-3.46, 0.26, -0.88], [0.42, -1.7, 0.17], [-1.04, 0.19, -2.12]]}]}, "ground_state": {"method": "r²SCAN", "program": "dft", "energy_above_hull_meV_per_atom": 78, "magnetic_order": "none"}, "run_times": {"this_property": ["HSE06 single point (20 atoms, 12 k-points): 9 s on 16 vCPUs (AMD EPYC).", "HSE06 DFPT permittivity and Born charges with their ground state (20 atoms, 12 k-points, further k-points of its own for the field's response): 2.4 min on 16 vCPUs (Intel Xeon).", "Together these used 41 vCPU-minutes."]}}